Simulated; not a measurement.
{"formula": "Pd13P2", "space_group": "P-1", "property": "orbital make-up of the electronic states", "method": {"name": "r²SCAN, with Löwdin's projections of the states", "program": "our DFT code", "known_error": "In our tests on 61 crystals, our DFT code and VASP agreed within 0.05 eV on a centre and 1 point on a share nine times in ten, but another choice of orbitals often changes a share by 10 to 60% of itself, and typically moves a centre by 0.1 eV, or by 0.3 for an early metal's d and 0.7 for a metal's p."}, "notes": ["Our DFT code projects the states on free atoms' orbitals, made orthogonal by Löwdin's method, and our own script averages over energy, so counts and shares are approximate.", "A shell's centre is the mean energy of the middle 80% of its filled states, over all its element's atoms, and its marks are the means around their 10% and 90% points. Its count includes its share of the bonds, so a formally empty shell has one too.", "Energies are from the Fermi level, and states are counted down to −12 eV, or −17 for P 3p. A shell may have gaps between its marks, so its centre is a mean and needn't be a level. Weight in a distant band can pull a mark far out, and the centre too.", "Densities of states are of both spins, and are converged to about 5%, except beside narrow peaks and in dips. Those at the Fermi level are averaged over about 0.1 eV, so beside a steep edge they take in its tail.", "The rest of the states lies in shells that aren't named, such as most elements' outer s, or in no orbital, as between the atoms. Most metals' empty p shells aren't projected on, so their neighbours' counts and shares take in part of that weight."], "structure": {"cell": {"a": 4.835, "b": 6.485, "c": 7.734, "alpha": 107.64, "beta": 91.24, "gamma": 99.26}, "sites": [["Pd", "1a", 0, 0, 0], ["Pd", "2i", 0.0765, 0.4404, 0.2958], ["Pd", "2i", 0.2191, 0.9061, 0.5634], ["Pd", "2i", 0.2256, 0.3964, 0.9334], ["Pd", "2i", 0.3202, 0.7971, 0.1952], ["Pd", "2i", 0.3661, 0.3528, 0.5839], ["Pd", "2i", 0.4548, 0.7771, 0.849], ["P", "2i", 0.1969, 0.1214, 0.3135]], "relaxed_in": "r²SCAN", "starting_structure": "a calculated one from the Alexandria database"}, "values": {"filled_shells": {"Pd 4d": {"electrons_per_atom": 9.3, "centre_eV": -2.7, "lower_mark_eV": -4.8, "upper_mark_eV": -0.8}, "P 3p": {"electrons_per_atom": 3.2, "centre_eV": -5.86, "lower_mark_eV": -7.0, "upper_mark_eV": -2.0}}, "states_at_the_fermi_level_per_eV_per_atom": 0.43, "mean_states_per_eV_per_atom_in_ranges_from_the_fermi_level": {"−1.5 to 0 eV": 1.39, "−0.3 to 0 eV": 0.6, "0 to 0.3 eV": 0.4, "0 to 1.5 eV": 0.38}, "shares_at_the_fermi_level_percent": {"Pd 4d": 72, "P 3p": 9, "the rest": 19}, "states_at_the_fermi_level_per_eV_per_atom_of_its_element": {"Pd 4d": 0.36, "P 3p": 0.28}}, "ground_state": {"method": "r²SCAN", "program": "our DFT code", "energy_above_hull_meV_per_atom": 41, "magnetic_order": "none"}, "notes_on_the_results": {"notes": ["Within 1.5 eV of the Fermi level the density of states, per eV and atom and averaged over about 0.1 eV, is highest (1.85) at −0.85 eV. Within 1.5 eV of the Fermi level it is lowest (0.29) at the upper end of that range."]}, "run_times": {"this_property": ["Our DFT code, r²SCAN single point with density of states (15 atoms, 240 k-points, 1,386-point k-mesh for the density of states): 5.6 min on 16 vCPUs (Intel Xeon)."]}}